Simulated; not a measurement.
{"step": "COOH* → CO* + OH*", "face": "CoSi₂(110)", "about": "Part of a network of reactions for the thermal atomic layer deposition of CoSi2 on itself. The slab was cut from the crystal at rev-vdW-DF2's lattice (a = 5.349 Å), and is 7.6 Å thick, with its lowest 60% of atoms held and Co and Si outermost. In rev-vdW-DF2 its surface energy is 16% above that of the lowest face that was tried, (111), at chemical potentials midway between those of the film's equilibria with its two neighbouring solids. In rev-vdW-DF2's tests of this slab with Cl, CO and an adatom, a finer k-mesh than the energies' moved an energy of adsorption by up to 0.03 eV (1.8%), a wider cell (where the site was the same) by 0.02 eV (1.3%), and more held layers by 0.03 eV (1.8%), where the percentages are of those energies' mean size.", "method": "Plane-wave PAW DFT in our DFT code. rev-vdW-DF2 made the structures and vibrations, from starts that learned potentials proposed, and r²SCAN+rVV10, optB88-vdW and RPBE are single points on those structures. optB88-vdW is close kin to rev-vdW-DF2, so their agreement shows little, and RPBE has no dispersion, so it binds large fragments too weakly. A star marks what is adsorbed. Each fragment is alone in its cell on a clean face, where a film that grows is crowded and rough. Energies are electronic, with no zero-point energy unless they say so. The slab is Co30Si60, with its lowest 54 atoms held, in a cell of 1.21 nm² by 25 Å, with a dipole correction. Its k-mesh is 2×2 shifted for structures and 3×3 shifted for energies, which are extrapolated from a Gaussian smearing of 0.2 eV. Each energy had a search for lower electronic states. rev-vdW-DF2's also tested for a magnet, and the other methods have spin only where it found one. Wavenumbers are with the slab held still, so by the reduced mass the stretch of a bond to one of its atoms is too low, by up to about half where that atom is much the lighter. Reactants and products are each at their lowest found, and apart, from runs that aren't among those timed here. Atoms count as bonded within 1.22 times the sum of their covalent radii plus 0.1 Å, and hollows of different stacking aren't told apart.", "search": "The learned potential PET-MAD began 18 scans and 40 guesses with the bonds half made, and refined the lowest, which it also tried at 24 other places. Another learned potential climbed from 32 copies of the lowest tops. DFT tried 4 of the lowest paths, and a lower one may exist. Moves between sites and conformers are taken to be faster than the step. One calculator jumped between all these structures, which is the likely cause of any warning on its trajectory's energy.", "known_errors": ["Against 15 barriers of small molecules on Ru, Rh, Ir and NiAl, derived from measurements (three are those of functionals that match molecular beams, one of them RPBE), the mean absolute error was 0.41 eV (46% of the mean size) in rev-vdW-DF2, 0.50 (55%) in r²SCAN+rVV10, 0.35 (39%) in optB88-vdW and 0.16 (18%) in RPBE. On average rev-vdW-DF2 put the 7 from the gas 0.56 eV (77%) too low, the 5 splittings on the surface 0.29 eV (31%) too low and the 3 recombinations 0.28 eV (22%) too high. In rev-vdW-DF2, 29 differences between them of over 0.2 eV (0.87 on average) were 58% off, and 86% had the right sign. So rev-vdW-DF2 missed our pass mark (0.2 eV and 25%, with differences under 50% off and 85% right in sign). RPBE met it. Trends between faces are barely tested. No measured case had a halogen, a precursor or a large ligand, or was on Mo or a silicide.", "A random 162 steps were searched again on PET-MAD alone, about three times as hard and from another seed. In rev-vdW-DF2 its top was over 0.1 eV lower (about 14% of a typical barrier) in 24, and that much higher in 11. Only 10 of the lower ones were converged saddles that lead to the products, and those were at most 0.5 eV lower.", "As a test of the program alone, VASP made r²SCAN+rVV10 single points on the same structures for 1099 steps of smaller fragments without spin. Its barriers differed from our DFT code's by a mean 0.004 eV (0.6% of their mean size), and by at most 0.03."], "outcome": "The top is a saddle that was converged on DFT's forces, with a negative curvature along its mode. DFT relaxations from its two sides gave the structures before and after it. Those could stop at 0.05 eV/Å, so either may be a shelf and no true minimum. The saddle's mode hardly changes the reacting C–O distance, so it's mainly another motion, such as a turn, a slide or an approach to the slab.", "top_above_the_reactants_eV": {"rev-vdW-DF2": 0.86, "r²SCAN+rVV10": 1.03, "optB88-vdW": 0.78, "RPBE": 0.73, "range": "0.30 eV, 35% of their mean size (0.25 eV without RPBE)"}, "reaction_energy_eV": {"rev-vdW-DF2": -1.11, "r²SCAN+rVV10": -1.09, "optB88-vdW": -1.19, "RPBE": -1.17, "range": "0.10 eV, 9% of their mean size (0.10 eV without RPBE)", "signs": "agree"}, "rates": {"about": "By transition-state theory, at kT/h over the highest in free energy of the top and the two sides, with no tunnelling, diffusion or count of equivalent paths. Where two fragments meet, a constant is per site, and is to be multiplied by both coverages. The adsorbate's atoms vibrate harmonically on a rigid slab, with imaginary modes and those under 50 cm⁻¹ raised to that, which understates the entropy of what is loosely bound.", "°C": [200, 300, 400], "forward": {"rev-vdW-DF2_zero_point_change_to_the_top_eV": -0.05, "rev-vdW-DF2_prefactor_over_the_top_at_300_°C_per_s": "3.1e+13", "log10_rate_constant_per_s": {"rev-vdW-DF2": [4.8, 6.4, 7.5], "r²SCAN+rVV10": [3.0, 4.9, 6.2], "optB88-vdW": [5.6, 7.0, 8.1], "RPBE": [6.1, 7.5, 8.4], "range": [3.1, 2.6, 2.2], "range_without_RPBE": [2.6, 2.1, 1.9]}}, "backward": {"rev-vdW-DF2_zero_point_change_to_the_top_eV": 0.03, "rev-vdW-DF2_prefactor_over_the_top_at_300_°C_per_s": "2.5e+12", "log10_rate_constant_per_s": {"rev-vdW-DF2": [-8.8, -5.1, -2.6], "r²SCAN+rVV10": [-10.5, -6.5, -3.7], "optB88-vdW": [-8.9, -5.2, -2.6], "RPBE": [-8.1, -4.6, -2.1], "range": [2.4, 1.9, 1.6], "range_without_RPBE": [1.7, 1.4, 1.1]}}}, "in_rev-vdW-DF2": {"apart": {"COOH*": "O to 1 Si; C to 1 Co and 1 Si", "CO*": "C to 1 Co", "OH*": "O to 2 Si"}, "along_the_path": {"before": {"eV_against_the_top_on_the_structures_mesh": 0.0, "parting_C2–O3_Å": 1.37, "bonded": "C to 1 Si"}, "top": {"eV_against_the_top_on_the_structures_mesh": 0.0, "parting_C2–O3_Å": 1.39, "bonded": "C to 1 Si"}, "after": {"eV_against_the_top_on_the_structures_mesh": -2.04, "parting_C2–O3_Å": 3.25, "bonded": "C to 1 Co; O to 2 Si"}}, "at_the_top": {"bonds_to_the_slab_Å": {"C2–Si(s)": [1.95]}, "own_bonds_Å": {"O1–C2": 1.21, "C2–O3": 1.39, "O3–H4": 0.99}, "bader_charge_e": -0.74, "bader_charges_e": {"O1": -1.12, "C2": 0.9, "O3": -1.1, "H4": 0.57}, "work_function_eV": {"clean": 5.09, "with_it": 5.02}, "largest_move_of_a_slab_atom_Å": 0.28, "wavenumbers_cm-1": "31i 38 57 244 268 419 585 608 935 1171 1696 3488", "structure_Å": "O1 0.00 0.00 2.82; C2 0.75 0.10 1.88; O3 2.10 0.37 2.06; H4 2.29 0.48 3.02; Si(s) 0.29 -0.11 -0.01"}}, "run_times": ["a search for a fragment's poses with the learned potential PET-MAD (94 atoms): 781 s on 16 vCPUs (AMD EPYC).", "a search for a step's saddles with the learned potential PET-MAD (94 atoms): 1,468 s on 16 vCPUs (AMD EPYC).", "rev-vdW-DF2 search for a saddle and its ends in our DFT code, with the learned potential PET-MAD choosing the steps, 2 runs (94 atoms): 950 to 1,958 s each on 16 vCPUs (AMD EPYC, Intel Xeon).", "rev-vdW-DF2 relaxation of a slab in our DFT code (90 atoms): 25 s on 16 vCPUs (AMD EPYC).", "rev-vdW-DF2 single point on a slab in our DFT code, with a search for lower electronic states, 3 runs (90 to 94 atoms): 59 to 470 s each on 16 vCPUs (AMD EPYC, Intel Xeon).", "r²SCAN+rVV10 single point on a slab in our DFT code, with a search for lower electronic states, 2 runs (90 to 94 atoms): 132 to 192 s each on 16 vCPUs (AMD EPYC).", "optB88-vdW single point on a slab in our DFT code, with a search for lower electronic states, 2 runs (90 to 94 atoms): 75 to 154 s each on 16 vCPUs (AMD EPYC, Intel Xeon).", "RPBE single point on a slab in our DFT code, with a search for lower electronic states, 2 runs (90 to 94 atoms): 38 to 57 s each on 16 vCPUs (AMD EPYC).", "searches for saddles and their ends with a learned potential, and not DFT (94 atoms): 28 s on one shared H100.", "rev-vdW-DF2 force constants of an adsorbate by finite differences in our DFT code (94 atoms): 840 s on 16 vCPUs (Intel Xeon)."]}